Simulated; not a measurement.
{"formula": "Sr4InN", "space_group": "Cmcm", "property": "magnetic moments under pressure", "method": {"name": "r²SCAN+rVV10, from cells of slightly less and more volume with the shape and atoms relaxed, at 0 K", "program": "dft", "known_error": "In our tests of r²SCAN on three strongly magnetic metals, the net moment's fall with pressure was within 12% of the measured one in two of them, but three times too small in YFe₂, and in 29 crystals whose d ln m/d ln V was 1 or more, another meta-GGA found no magnetic order in half, and typically differed by a factor of two in the rest."}, "notes": ["Its molecules, chains or layers are only weakly bound to one another, so the modulus, and any slope per GPa, is rough.", "The remaining notes are on the crystal's structure and ground state.", "r²SCAN+rVV10 can give a metal moments that are too large, or that the real one lacks, and can choose the wrong order."], "caution": "Some of these results are doubtful; see the notes after them.", "structure": {"cell": {"a": 5.331, "b": 19.618, "c": 7.498}, "sites": [["Sr", "4a", 0, 0, 0], ["Sr", "4c", 0, 0.416, 0.25], ["Sr", "8f", 0, 0.1789, 0.5069], ["In", "4c", 0, 0.6086, 0.25], ["N", "4c", 0, 0.9054, 0.25]], "relaxed_in": "r²SCAN+rVV10", "starting_structure": "a calculated one from the Alexandria database"}, "values": {"log_moment_slope_with_log_volume": 1.28, "hydrostatic_bulk_modulus_GPa": 22.8}, "ground_state": {"method": "r²SCAN+rVV10", "program": "dft", "energy_above_hull_meV_per_atom": 24, "magnetic_order": "ferromagnetic", "kind_of_order_is_decided_in_this_method": false}, "notes_on_the_results": {"notes": ["With 2% less and more volume (steps of 0.02 in ln V), and the shape and atoms relaxed, in the same magnetic order, the pressure changes by +0.49 and −0.43 GPa, which is a bulk modulus of 22.8 GPa. Each 1% of volume changes a by 0.05%, b by 0.69% and c by 0.26%.", "The integral of the spin density's size, which is 0.17 μB per atom, changes by −2.48% when squeezed and by +2.65% when stretched, so d ln m/d ln V is 1.28. The net moment changes by −0.006 and +0.004 μB per formula unit.", "In this method a strain lowers the structure's energy, so it is mechanically unstable, and these results are for it with its symmetry kept."]}, "run_times": {"this_property": ["r²SCAN+rVV10 relaxation in a fixed cell, 8 runs (12 atoms, 240 k-points, spin-polarised): from 51 s (3 steps) to 88 s (4 steps) on 16 vCPUs (AMD EPYC), summing to 8.5 min."]}}